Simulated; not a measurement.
{"formula": "ZrNiIrZn", "space_group": "I-4m2", "property": "electric field gradients and quadrupole couplings", "method": {"name": "r²SCAN", "program": "our DFT code", "known_error": "These runs use's own PAW data, which differ from the ground state's."}, "notes": ["The gradients are for atoms at rest. Vzz is the tensor's principal value of largest size. A coupling is the size of eQVzz/h, for the isotope's tabulated quadrupole moment Q (Stone, IAEA, INDC(NDS)-0833, 2021).", "Spin–orbit coupling is left out, which can move the gradients at and beside Ir. In our tests it moved some heavy elements' by next to nothing, and Bi's in Bi₂Se₃ by over half."], "caution": "Some of these results are doubtful; see the notes after them.", "structure": {"cell": {"a": 4.088, "c": 7.114}, "sites": [["Zr", "2a", 0, 0, 0], ["Ni", "2c", 0, 0.5, 0.25], ["Ir", "2d", 0, 0.5, 0.75], ["Zn", "2b", 0, 0, 0.5]], "relaxed_in": "r²SCAN", "starting_structure": "a calculated one from the Alexandria database"}, "values": {"sites": {"Zr": {"Vzz_1e21_V_per_m2": -0.73, "asymmetry": 0.0, "isotope": "91Zr", "quadrupole_coupling_size_MHz": 3.12, "highest_NQR_line_MHz": 0.937}, "Ni": {"Vzz_1e21_V_per_m2": -0.76, "asymmetry": 0.0, "isotope": "61Ni", "quadrupole_coupling_size_MHz": 2.98, "highest_NQR_line_MHz": 1.49}, "Ir": {"Vzz_1e21_V_per_m2": 2.33, "asymmetry": 0.0, "Vzz_axis": "along c", "isotope": "191Ir", "quadrupole_coupling_size_MHz": 46.0, "highest_NQR_line_MHz": 23.0}, "Zn": {"Vzz_1e21_V_per_m2": -0.64, "asymmetry": 0.0, "isotope": "67Zn", "quadrupole_coupling_size_MHz": 1.89, "highest_NQR_line_MHz": 0.566}}}, "ground_state": {"method": "r²SCAN", "program": "our DFT code", "energy_above_hull_meV_per_atom": 67, "magnetic_order": "none"}, "notes_on_the_results": {"notes": ["By Löwdin's projections in our DFT code, Ir's d orbitals hold 8.21 electrons, and dxy + dx²−y² − (dxz + dyz)/2 − dz² is 0.00, with z along the axis of Vzz. These counts move charge from anions to cations, so they compare only between sites with like neighbours, and to about 0.03 electron. A positive imbalance makes Vzz more positive, but uneven p orbitals, which aren't counted, often outweigh it.", "The gradient at Ir is less sure than the known error says.", "The gradient at Ni is less sure than the known error says. In our repeats of gradients over 0.3 × 10²¹ V/m² that passed our other checks, our DFT code's and VASP's sizes differed by over a quarter at 17 of 48 sites of Ni, against 4% of the sites of most other elements.", "At Zr, Ni and Zn, a coarser mesh of k-points may change the gradient by up to a quarter, or by 0.04 × 10²¹ V/m² where it is small."]}, "run_times": {"this_property": ["Our DFT code, r²SCAN single point with electric field gradients (4 atoms, 18,000 k-points): 3.5 min on 4 vCPUs (Intel Xeon).", "Our DFT code, r²SCAN single point with electric field gradients on a coarser k-mesh as a check (4 atoms, 6,400 k-points): 24 s on 4 vCPUs (Intel Xeon).", "Our DFT code, r²SCAN single point (4 atoms, 3,456 k-points): 34 s on 4 vCPUs (AMD EPYC).", "Together these used 18 vCPU-minutes."]}}